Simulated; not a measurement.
{"formula": "Sr2MgMoO6", "space_group": "I4/m", "property": "infrared spectrum", "method": {"name": "r²SCAN, from the harmonic vibrations at Γ and the Born charges", "program": "dft", "known_error": "In our tests of r²SCAN on 200 measured infrared and Raman lines of 41 crystals, half of the frequencies were within 1.6% and nine in ten within 7%, soft ones worst, but no intensity was compared with a measurement."}, "notes": ["By symmetry, the optical modes are 3Ag + 3Bg + 3Eg, seen in Raman spectra alone; 4Au + 5Eu, seen in infrared spectra alone; and Bu, seen in neither.", "Only a few kinds of bond are examined in naming a mode's motion, so it may also stretch others.", "The lines are at their harmonic, transverse frequencies. Stability away from Γ wasn't calculated. Intensities are areas, averaged over directions and for a mole of the formula as it's written. A relative one has the largest as 100, and is null where symmetry forbids the line. Brackets give the direction of the field that is absorbed. Only the main shares of the kinetic energy are given.", "The remaining notes are on the crystal's structure and ground state.", "A measured crystal that otherwise matches it is reported with a distortion to a lower symmetry, which the calculated one lacks.", "The gap in r²SCAN is typically 20 to 30% too narrow, by our tests."], "structure": {"cell": {"a": 5.559, "c": 7.959}, "sites": [["Sr", "4d", 0, 0.5, 0.25], ["Mg", "2a", 0, 0, 0], ["Mo", "2b", 0, 0, 0.5], ["O", "4e", 0, 0, 0.259], ["O", "8h", 0.2239, 0.2946, 0]], "relaxed_in": "r²SCAN", "starting_structure": "a measured one from the Crystallography Open Database"}, "values": {"infrared_active_lines": 9, "strongest_line_cm-1": 308, "its_intensity_km_per_mol": 3334, "total_intensity_km_per_mol": 10673, "highest_polar_longitudinal_frequency_cm-1": 768, "lines": [{"frequency_cm-1": 33, "symmetry": "Eg", "relative_intensity": null, "raman_active": true, "kinetic_energy": "O 95%"}, {"frequency_cm-1": 136, "symmetry": "Eu (⊥ c)", "relative_intensity": 30, "raman_active": false, "kinetic_energy": "Sr 53%, O 30%"}, {"frequency_cm-1": 137, "symmetry": "Eg", "relative_intensity": null, "raman_active": true, "kinetic_energy": "Sr 95%"}, {"frequency_cm-1": 143, "symmetry": "Bg", "relative_intensity": null, "raman_active": true, "kinetic_energy": "Sr 100%"}, {"frequency_cm-1": 159, "symmetry": "Ag", "relative_intensity": null, "raman_active": true, "kinetic_energy": "O 100%"}, {"frequency_cm-1": 162, "symmetry": "Au (∥ c)", "relative_intensity": 13, "raman_active": false, "kinetic_energy": "Sr 55%, O 25%, Mo 18%"}, {"frequency_cm-1": 242, "symmetry": "Eu (⊥ c)", "relative_intensity": 6, "raman_active": false, "kinetic_energy": "O 97%"}, {"frequency_cm-1": 263, "symmetry": "Bu", "relative_intensity": null, "raman_active": false, "kinetic_energy": "O 100%"}, {"frequency_cm-1": 308, "symmetry": "Eu (⊥ c)", "relative_intensity": 100, "raman_active": false, "kinetic_energy": "O 47%, Mo 27%, Mg 24%"}, {"frequency_cm-1": 310, "symmetry": "Au (∥ c)", "relative_intensity": 61, "raman_active": false, "kinetic_energy": "O 50%, Mg 25%, Mo 24%"}, {"frequency_cm-1": 380, "symmetry": "Au (∥ c)", "relative_intensity": 0, "raman_active": false, "kinetic_energy": "Mg 67%, Mo 28%"}, {"frequency_cm-1": 386, "symmetry": "Eu (⊥ c)", "relative_intensity": 4, "raman_active": false, "kinetic_energy": "Mg 66%, Mo 27%"}, {"frequency_cm-1": 450, "symmetry": "Bg", "relative_intensity": null, "raman_active": true, "kinetic_energy": "O 100%"}, {"frequency_cm-1": 450, "symmetry": "Eg", "relative_intensity": null, "raman_active": true, "kinetic_energy": "O 100%"}, {"frequency_cm-1": 561, "symmetry": "Ag", "relative_intensity": null, "raman_active": true, "kinetic_energy": "O 100%", "motion": "stretches Mo–O"}, {"frequency_cm-1": 567, "symmetry": "Bg", "relative_intensity": null, "raman_active": true, "kinetic_energy": "O 100%", "motion": "stretches Mo–O"}, {"frequency_cm-1": 626, "symmetry": "Eu (⊥ c)", "relative_intensity": 73, "raman_active": false, "kinetic_energy": "O 94%", "motion": "stretches Mo–O"}, {"frequency_cm-1": 628, "symmetry": "Au (∥ c)", "relative_intensity": 33, "raman_active": false, "kinetic_energy": "O 94%", "motion": "stretches Mo–O"}, {"frequency_cm-1": 823, "symmetry": "Ag", "relative_intensity": null, "raman_active": true, "kinetic_energy": "O 100%", "motion": "stretches Mo–O"}]}, "ground_state": {"method": "r²SCAN", "program": "dft", "energy_above_hull_meV_per_atom": 0, "magnetic_order": "none"}, "notes_on_the_results": {"notes": ["The Born charges, as means over directions and each element's atoms, are 2.54 for Sr, 2.91 for Mg, 6.92 for Mo and −2.48 for O. A line's dipole needn't follow from the mean Born charges, since their principal values run from −3.85 to −1.74 for O.", "The remaining notes are on the crystal's structure and ground state.", "The crystal's relaxation began in space group P-1 with 10 atoms in the primitive cell, and ended within 0.03 Å of the higher symmetry of space group I4/m."]}, "run_times": {"this_property": ["r²SCAN DFPT Γ-point phonons, permittivity and Born charges with their ground state (10 atoms, 5×5×5 k-mesh, further k-points of its own for the field's response): 34 s on 16 vCPUs (AMD EPYC)."]}}